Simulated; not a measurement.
{"formula": "Y4CuIn", "space_group": "P2_1/m", "property": "optical response and colour of a metal", "method": {"name": "r²SCAN", "program": "dft", "known_error": "In our tests on 21 metals, its reflectance near 633 nm missed the measured one by 4 percentage points in the median, but by 19 to 28 in copper, TiN and AuAl₂, and in an earlier test by 38 in VN."}, "notes": ["The spectrum is that of independent particles, without local fields or spin–orbit coupling. The free electrons' damping isn't calculated, but taken as 0.1 eV. The transitions between bands are smeared by 0.1 eV, and their lifetimes, which would smooth peaks and dips, are left out.", "A reflectance is a flat surface's at normal incidence, and the colour is that of its mirror reflection in daylight. They and ε are means over polarisations. The film is free-standing and has that mean ε, and the sunlight is AM1.5G. The sphere is far smaller than the wavelength, and a value for a range is a mean over photon energy.", "The lowest plasmon is taken as the first energy at which ε₁ rises through zero with an ε₂ under 2, or under 5 if that zero is sharp. The strongest peak of energy loss can lie far higher. Over 8 eV ε₁ often grazes zero, so the plasmon can be many eV wide, and another zero could have counted. Its energy hasn't been tested against measurement."], "structure": {"cell": {"a": 5.305, "b": 7.133, "c": 8.69, "beta": 99.55}, "sites": [["Y", "2e", 0.1438, 0.25, 0.0479], ["Y", "2e", 0.7863, 0.25, 0.6279], ["Y", "4f", 0.3225, 0.5158, 0.7451], ["Cu", "2e", 0.6321, 0.25, 0.9474], ["In", "2e", 0.2271, 0.25, 0.4165]], "relaxed_in": "r²SCAN", "starting_structure": "a calculated one from the Alexandria database"}, "values": {"unscreened_plasma_energy_of_free_electrons_eV": 1.72, "least_unscreened_plasma_energy_over_polarisations_eV": 1.54, "polarisation_of_plasmon_and_onset": "in the direction in which the crystal conducts best", "lowest_plasmon_eV": 11.98, "interband_onset_eV": null, "reflectance_percent": {"450 nm": 45, "550 nm": 52, "633 nm": 53, "650 nm": 53}, "permittivity_at_633_nm": {"ε1": -1.8, "ε2": 17}, "interband_ε2": {"0.5 eV": 55, "0.75 eV": 40, "1 eV": 36, "1.25 eV": 27, "1.5 eV": 24, "2 eV": 17, "3 eV": 9.3, "5 eV": 6.6}, "plasmonic_quality_−ε1/ε2_at_633_nm": 0.11, "colour_CIELAB": {"L*": 77, "a*": -1, "b*": 7, "C*": 7}, "sunlight_absorbed_by_an_opaque_piece_percent": 45, "daylight_through_a_10_nm_film_percent": 30, "width_of_hyperbolic_range_eV": 0.0, "absorption_of_a_small_sphere_in_water_um2_per_um3": {"400 to 700 nm": 22, "700 to 1350 nm": 5.9}, "mean_interband_ε2_from_800_to_2500_nm": 35}, "ground_state": {"method": "r²SCAN", "program": "dft", "energy_above_hull_meV_per_atom": 53, "magnetic_order": "none"}, "notes_on_the_results": {"notes": ["The free electrons' plasma energy is 1.72 eV (1.9 at 23° from a, 1.7 along b and 1.5 at 33° from c). The plasmon is given for light polarised in the direction in which the crystal conducts best. That polarisation's ε₁ first rises through zero at 0.27 eV, but with an ε₂ of 83 that is too damped to count as a plasmon. The lowest zero that is sharp, or has little loss, is the plasmon at 11.98 eV.", "For light polarised in the direction in which the crystal conducts best, the ε₂ of the transitions between bands is already over 1 at 0.3 eV, the lowest energy that is looked at, so no onset is given. A clear window, in which it stays under 1 just above the plasmon, is looked for only where the plasmon lies under 5 eV.", "At 633 nm, depending on the polarisation, the reflectance runs from 50 to 57%, a contrast of 8 points by the unrounded values.", "The absorption of a small sphere of it in water has no strong, clear peak between 0.5 and 5 eV, but rises to 72 μm² per μm³ by 5 eV. The sphere's plasmon needs ε₁ near −3.5 and a small ε₂.", "From 2.95 eV to 3.86 eV, ε₁ is negative for one polarisation and positive for another, and that is the widest of several such stretches. But to count as hyperbolic it has to be larger in size than ε₂ in both, and no such range is 0.05 eV wide. Within that stretch it comes nearest at 3.32 eV, where ε is −2.8 + 10i at 11° from a and 1.2 + 8.1i at 21° from c."]}, "run_times": {"this_property": ["r²SCAN single point with independent-particle optics (12 atoms, 200 k-points, 100-point k-mesh for the optics, 206 bands, k·p interpolation between the k-points): 63 s on 16 vCPUs (AMD EPYC)."]}}